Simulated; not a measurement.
{"formula": "WN2", "space_group": "Fd-3m", "property": "effective masses", "method": {"name": "r²SCAN without spin–orbit coupling or phonons, as the bare bands' conductivity masses, averaged over each edge's carriers at 300 K", "program": "The DFT code and BoltzTraP2 26.3.1", "known_error": "In our tests against HSE06 with spin–orbit coupling, r²SCAN's mean masses were 8% off for the electrons of 12 semiconductors and 13% off for the holes of nine, which were mostly too light."}, "notes": ["The distance to the next band is the least at one k-point, among the states within 0.1 eV of the edge.", "Spin–orbit coupling on its heavy atoms can change the masses markedly."], "caution": "The crystal's structure or ground state is in some doubt; see the notes after the results.", "structure": {"origin_choice": 2, "cell": {"a": 8.504}, "sites": [["W", "8a", 0.125, 0.125, 0.125], ["N", "16c", 0, 0, 0]], "relaxed_in": "r²SCAN", "starting_structure": "a calculated one from the Materials Project"}, "values": {"electron_mass_mₑ": 0.21, "electron_density_of_states_mass_mₑ": 0.37, "effective_density_of_conduction_states_at_300_K_per_cm3": 5.6e+18, "conduction_bottom_at": "Γ", "distance_to_the_next_conduction_band_eV": 0.0, "hole_mass_mₑ": 0.43, "hole_density_of_states_mass_mₑ": 4.1, "effective_density_of_valence_states_at_300_K_per_cm3": 2.1e+20, "valence_top_at": "L", "distance_to_the_next_valence_band_eV": 0.0}, "ground_state": {"method": "r²SCAN", "program": "dft", "energy_above_hull_meV_per_atom": 166, "magnetic_order": "none"}, "notes_on_the_results": {"notes": ["Two bands meet at the conduction bottom.", "The valence band comes within 0.02 eV of its top at Γ too.", "The remaining notes are on the crystal's structure and ground state.", "The crystal's relaxation began in space group Pna2_1 with 12 atoms in the primitive cell, and ended within 0.03 Å of the higher symmetry of space group Fd-3m.", "Another structure of this formula, one from the Materials Project in space group P6_3/mmc, lies 59 meV per atom below the crystal.", "At its size, the gap in r²SCAN is typically 20 to 40% too narrow, by our tests, and can be under half the real one."]}, "run_times": {"this_property": ["r²SCAN single point with band energies, 5 runs (6 atoms, 5×5×5 k-mesh): from 4 s (bands at 1 k-point) to 11 s (bands at 98 k-points) on 4 vCPUs (AMD EPYC), summing to 40 s.", "r²SCAN single point with band energies, 2 runs (6 atoms, 5×5×5 k-mesh, bands at 320 k-points): 7 to 9 s each on 16 vCPUs (AMD EPYC).", "BoltzTraP2, band interpolation and Boltzmann transport (6 atoms, 5 bands, 495 irreducible k-points): 18 s on 4 vCPUs (AMD EPYC).", "Together these used 8.1 vCPU-minutes."]}}